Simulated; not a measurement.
{"formula": "Tl3PmBi2S6", "space_group": "C2/m", "property": "relaxed structure and formation energy", "method": {"name": "r²SCAN+rVV10", "program": "Our DFT code, and our DFT code for spin–orbit coupling"}, "notes": ["A learned potential took the relaxation's first steps, and DFT finished it. No distortion of lower symmetry was looked for, except any that an order of spins or orbitals brings, so the crystal may be unstable against one.", "The values with spin–orbit coupling rest on a further run, with no atom moved. All the others leave it out. In our tests on four compounds of Pb, formation energies lay 0.12 eV per atom below measured enthalpies on average without the coupling, and 0.03 below with it.", "The hull is built from a list of measured and predicted phases of these elements, in the same method. Most of those were relaxed by a learned potential and then loosely by DFT, which in a few left the potential's cell as it was.", "The density takes Pm's mass number as 145.", "A label such as Tl1 counts that element's sites, in the structure's order.", "Our list of phases has no other structure of this formula, so none was compared.", "Pm is calculated as trivalent, with its 4f electrons held in the core, so their moment and levels are left out. Its PAW file is pslibrary's, regenerated with an added f projector that was set by agreement with VASP.", "Promethium has no stable isotope, so this crystal is radioactive.", "Without spin–orbit coupling, the gap in r²SCAN+rVV10 of a compound of Pb, Bi or Po can be far wider than the real one, as it is in PbTe and Bi₂Te₃.", "With spin–orbit coupling a gap in r²SCAN+rVV10 is usually too narrow, so it needn't be nearer the real one than the gap without."], "values": {"formation_energy_eV_per_atom": -0.9, "energy_above_hull_meV_per_atom": 0, "band_gap_eV": 1.22, "gap_is_direct": false, "least_direct_gap_eV": 1.66, "density_g_per_cm3": 7.03, "volume_Å3_per_atom": 26.92, "magnetic_order_without_4f_moments": "none", "formation_energy_with_spin_orbit_eV_per_atom": -0.806, "band_gap_with_spin_orbit_eV": 0.88, "least_direct_gap_with_spin_orbit_eV": 1.29, "dimensions_of_bonding": 3, "is_polar": false, "nearest_neighbours_Å": {"Pm–S": 2.82, "Bi–S": 2.83, "Tl–S": 3.19}, "neighbours": {"Tl1": "6 S (4 at 3.19 and 2 at 3.20 Å) [TlS₆ octahedron, angles 80 to 100°]", "Tl2": "6 S (4 at 3.19 and 2 at 3.20 Å) [TlS₆ octahedron, angles 80 to 100°]", "Pm": "6 S (2 at 2.82 and 4 at 2.83 Å) [PmS₆ octahedron]", "Bi": "6 S (4 at 2.83 and 2 at 2.84 Å) [BiS₆ octahedron, angles 87 to 93°]", "S1": "1 Pm at 2.82 Å, 2 Bi at 2.83 Å and 3 Tl (2 at 3.19 and 1 at 3.20 Å)", "S2": "1 Pm at 2.83 Å, 2 Bi at 2.83 and 2.84 Å and 3 Tl (2 at 3.19 and 1 at 3.20 Å)"}, "lowest_mixture_of_other_formulas": [{"formula": "TlBiS2", "space_group": "R-3m", "share_of_atoms": 0.667, "formation_energy_eV_per_atom": -0.502, "structure_is_from": "the Materials Project"}, {"formula": "TlPmS2", "space_group": "R-3m", "share_of_atoms": 0.333, "formation_energy_eV_per_atom": -1.695, "structure_is_by_analogy": true}], "energy_above_that_mixture_meV_per_atom": -1}, "structure": {"cell": {"a": 7.108, "b": 12.315, "c": 7.753, "beta": 107.81}, "sites": [["Tl", "2a", 0, 0, 0], ["Tl", "4g", 0, 0.3339, 0], ["Pm", "2d", 0, 0.5, 0.5], ["Bi", "4h", 0, 0.1666, 0.5], ["S", "4i", 0.2364, 0, 0.7086], ["S", "8j", 0.2366, 0.3336, 0.7103]], "relaxed_in": "r²SCAN+rVV10", "before_relaxation": {"source": "a calculated one from the Alexandria database", "space_group": "C2/m", "cell": {"a": 7.193, "b": 12.458, "c": 7.834, "beta": 107.82}, "sites": [["Tl", "2a", 0, 0, 0], ["Tl", "4g", 0, 0.3333, 0], ["Pm", "2d", 0, 0.5, 0.5], ["Bi", "4h", 0, 0.1664, 0.5], ["S", "4i", 0.2366, 0, 0.7063], ["S", "8j", 0.2353, 0.334, 0.7075]]}}, "notes_on_the_results": {"notes": ["Through its 6 S, each Tl shares edges with 6 Tl, 2 Pm and 4 Bi, and corners with 2 Pm and 4 Bi. Through its 6 S, Pm shares edges with 6 Tl and 6 Bi, and corners with 6 Tl. Through its 6 S, Bi shares edges with 6 Tl, 3 Pm and 3 Bi, and corners with 6 Tl.", "The formation energy is relative to hcp Tl, double hcp Pm, rhombohedral Bi and orthorhombic S₈.", "Formation energies here have false steps from one lanthanide to the next. The energy above the hull mostly cancels these steps. These calculations overstate the lanthanides' contraction. In our r²SCAN tests against measured cells, insulators' volumes were typically 2% too large with Pr or Nd and 1 to 2% too small with Dy to Tm, against 0.5% too large with Y, La or Lu.", "No moments survive from a start with parallel spins.", "The band gap is indirect, from the zone-boundary point k = (0, 0, 0.5) to the zone-boundary point k = (0, 1, 0). The least direct gap lies at the zone-boundary point k = (0, 1, 0). Here k is in the reciprocal axes of the conventional cell.", "The earlier builds can't add it with PAW files that hold 4f electrons in the core. The two runs' gaps are 0.88 eV with the coupling and 1.23 eV without it, and the gap that is given adds that change to the ground state's own."], "on_the_method": {"known_error": "On compounds with a large volume per atom in our tests, it missed measured formation enthalpies by 0.06 eV per atom and volumes by 1.7% on average. Its competing phases and elements may have used any of our builds. Put on one zero, their energies agreed within 0.13 meV per atom in nine of ten, but about one magnetic run in fifty ended in another state."}}, "run_times": {"relaxation_and_ground_state": ["The learned potential PET-OMat, first guess at the structure, which DFT may not use (12 atoms): 6 s on 4 vCPUs (AMD EPYC).", "Our DFT code, r²SCAN+rVV10 single point (12 atoms, 30 k-points, spin-polarised): 15 s on 4 vCPUs (Intel Xeon).", "Our DFT code, r²SCAN+rVV10 relaxation, 2 runs (12 atoms): 14 s (30 k-points, 6 steps) and 15 s (135 k-points, 4 steps) on 16 vCPUs (Intel Xeon).", "Our DFT code, r²SCAN+rVV10 single point with band energies, 2 runs (12 atoms, 30 k-points): 7 s (bands at 78 k-points) and 7 s (bands at 30 k-points) on 16 vCPUs.", "Our DFT code, r²SCAN+rVV10 single point with band energies (12 atoms, 30 k-points, bands at 10 k-points): 19 s on 4 vCPUs (Intel Xeon).", "Our DFT code, r²SCAN+rVV10 single point with band energies (12 atoms, 3×3×3 k-mesh, bands at 10 k-points): 19 s on 4 vCPUs (Intel Xeon).", "Our DFT code, r²SCAN+rVV10+SOC single point with band energies (12 atoms, 3×3×3 k-mesh, bands at 10 k-points, with a search for the band edges over many further k-points): 3.0 min on 4 vCPUs (Intel Xeon).", "Together these used 27 vCPU-minutes."]}}